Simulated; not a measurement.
{"formula": "Sb4AsTe7", "space_group": "P-3m1", "property": "orbital make-up of the electronic states", "method": {"name": "r²SCAN+rVV10, with Löwdin's projections of the states", "program": "our DFT code", "known_error": "In our tests on 61 crystals, our DFT code and VASP agreed within 0.05 eV on a centre and 1 point on a share nine times in ten, but another choice of orbitals often changes a share by 10 to 60% of itself, and typically moves a centre by 0.1 eV, or by 0.3 for an early metal's d and 0.7 for a metal's p."}, "notes": ["Our DFT code projects the states on free atoms' orbitals, made orthogonal by Löwdin's method, and our own script averages over energy, so counts and shares are approximate.", "A shell's centre is the mean energy of the middle 80% of its filled states, over all its element's atoms, and its marks are the means around their 10% and 90% points. Its count includes its share of the bonds, so a formally empty shell has one too.", "Energies are from the Fermi level, and states are counted down to −17 eV. A shell may have gaps between its marks, so its centre is a mean and needn't be a level. Weight in a distant band can pull a mark far out, and the centre too.", "Densities of states are of both spins, and are converged to about 5%, except beside narrow peaks and in dips. Those at the Fermi level are averaged over about 0.1 eV, so beside a steep edge they take in its tail.", "The rest of the states lies in shells that aren't named, such as most elements' outer s, or in no orbital, as between the atoms.", "These states are calculated without spin–orbit coupling, which would split Sb 5p and Te 5p."], "structure": {"cell": {"a": 4.329, "c": 23.265}, "sites": [["Sb", "2d", "1/3", "2/3", 0.1508], ["Sb", "2d", "1/3", "2/3", 0.4162], ["As", "1a", 0, 0, 0], ["Te", "1b", 0, 0, 0.5], ["Te", "2c", 0, 0, 0.2215], ["Te", "2d", "1/3", "2/3", 0.6561], ["Te", "2d", "1/3", "2/3", 0.9322]], "relaxed_in": "r²SCAN+rVV10", "starting_structure": "a calculated one from the Alexandria database"}, "values": {"filled_shells": {"Sb 5s": {"electrons_per_atom": 1.9, "centre_eV": -9.56, "lower_mark_eV": -13.0, "upper_mark_eV": -2.8}, "Sb 5p": {"electrons_per_atom": 2.8, "centre_eV": -4.4, "lower_mark_eV": -9.8, "upper_mark_eV": -2.2}, "As 4s": {"electrons_per_atom": 1.9, "centre_eV": -11.17, "lower_mark_eV": -13.9, "upper_mark_eV": -4.3}, "As 4p": {"electrons_per_atom": 3.1, "centre_eV": -4.16, "lower_mark_eV": -9.0, "upper_mark_eV": -1.2}, "Te 5s": {"electrons_per_atom": 1.9, "centre_eV": -11.79, "lower_mark_eV": -13.3, "upper_mark_eV": -7.4}, "Te 5p": {"electrons_per_atom": 4.2, "centre_eV": -3.36, "lower_mark_eV": -6.8, "upper_mark_eV": -1.3}}, "states_at_the_fermi_level_per_eV_per_atom": 0.41, "mean_states_per_eV_per_atom_in_ranges_from_the_fermi_level": {"−1.5 to 0 eV": 0.32, "−0.3 to 0 eV": 0.19, "0 to 0.3 eV": 0.59, "0 to 1.5 eV": 0.64}, "shares_at_the_fermi_level_percent": {"Te 5p": 34, "Sb 5p": 32, "As 4p": 23, "Te 5s": 5, "Sb 5s": 2, "the rest": 4}, "states_at_the_fermi_level_per_eV_per_atom_of_its_element": {"Sb 5s": 0.029, "Sb 5p": 0.39, "As 4s": 0.002, "As 4p": 1.11, "Te 5s": 0.034, "Te 5p": 0.24}}, "ground_state": {"method": "r²SCAN+rVV10", "program": "our DFT code", "energy_above_hull_meV_per_atom": 47, "magnetic_order": "none"}, "notes_on_the_results": {"notes": ["Within 1.5 eV of the Fermi level the density of states, per eV and atom and averaged over about 0.1 eV, is highest (0.86) at +0.70 eV. Within 1.5 eV of the Fermi level it is lowest (0.034) at −0.65 eV."]}, "run_times": {"this_property": ["Our DFT code, r²SCAN+rVV10 single point with density of states (12 atoms, 300 k-points, 972-point k-mesh for the density of states): 59 s on 16 vCPUs (AMD EPYC)."]}}